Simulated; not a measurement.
{"step": "AlH(CH3)2* + NiCl2* → AlH(CH3)2Cl* + NiCl*", "face": "NiAl(100)", "about": "Part of a network of reactions for the thermal atomic layer deposition of NiAl on itself. The slab was cut from the crystal at rev-vdW-DF2's lattice (a = 2.881 Å), and is 8.6 Å thick, with its lowest 57% of atoms held and Al outermost. In rev-vdW-DF2 its surface energy is 26% above that of the lowest face that was tried, (110), at chemical potentials midway between those of the film's equilibria with its two neighbouring solids. In rev-vdW-DF2's tests of this slab with Cl, CO and an adatom, a finer k-mesh than the energies' moved an energy of adsorption by up to 0.02 eV (1.4%), a wider cell (where the site was the same) by 0.007 eV (0.4%), and more held layers by 0.03 eV (1.9%), where the percentages are of those energies' mean size.", "method": "Plane-wave PAW DFT in our DFT code. rev-vdW-DF2 made the structures and vibrations, from starts that learned potentials proposed, and r²SCAN+rVV10, optB88-vdW and RPBE are single points on those structures. optB88-vdW is close kin to rev-vdW-DF2, so their agreement shows little, and RPBE has no dispersion, so it binds large fragments too weakly. A star marks what is adsorbed. Each fragment is alone in its cell on a clean face, where a film that grows is crowded and rough. Energies are electronic, with no zero-point energy unless they say so. The slab is Al48Ni36, with its lowest 48 atoms held, in a cell of 1.00 nm² by 27.5 Å, with a dipole correction. Its k-mesh is 2×2 shifted for structures and 3×3 shifted for energies, which are extrapolated from a Gaussian smearing of 0.2 eV. Each energy had a search for lower electronic states. rev-vdW-DF2's also tested for a magnet, and the other methods have spin only where it found one. Wavenumbers are with the slab held still, so by the reduced mass the stretch of a bond to one of its atoms is too low, by up to about half where that atom is much the lighter. Reactants and products are each at their lowest found, and apart, from runs that aren't among those timed here. For a metal complex that any cycle doses, a whole silane, H2, O2, O3 and N2O, that is only among the forms in which it lands from the gas. Atoms count as bonded within 1.22 times the sum of their covalent radii plus 0.1 Å, and hollows of different stacking aren't told apart.", "search": "The learned potential PET-MAD began 18 scans and 40 guesses with the bonds half made, and refined the lowest, which it also tried at 24 other places. Another learned potential climbed from 32 copies of the lowest tops. DFT tried 2 of the lowest paths, and a lower one may exist. Moves between sites and conformers are taken to be faster than the step. One calculator jumped between all these structures, which is the likely cause of any warning on its trajectory's energy.", "known_errors": ["Against 15 barriers of small molecules on Ru, Rh, Ir and NiAl, derived from measurements (three are those of functionals that match molecular beams, one of them RPBE), the mean absolute error was 0.41 eV (46% of the mean size) in rev-vdW-DF2, 0.50 (55%) in r²SCAN+rVV10, 0.35 (39%) in optB88-vdW and 0.16 (18%) in RPBE. On average rev-vdW-DF2 put the 7 from the gas 0.56 eV (77%) too low, the 5 splittings on the surface 0.29 eV (31%) too low and the 3 recombinations 0.28 eV (22%) too high. In rev-vdW-DF2, 29 differences between them of over 0.2 eV (0.87 on average) were 58% off, and 86% had the right sign. So rev-vdW-DF2 missed our pass mark (0.2 eV and 25%, with differences under 50% off and 85% right in sign). RPBE met it. Trends between faces are barely tested. No measured case had a halogen, a precursor or a large ligand, or was on Mo or a silicide.", "In all 26 whole reactions that were checked against tabulated enthalpies (of metal halides, carbonyls and RuO₄), all four methods put the way from the gaseous precursor to the film too far uphill, by a mean 1.6 to 1.9 eV a molecule (47% to 57% of the mean size). Their spread doesn't show this error, and how it's shared among the steps is unknown.", "A random 162 steps were searched again on PET-MAD alone, about three times as hard and from another seed. In rev-vdW-DF2 its top was over 0.1 eV lower (about 14% of a typical barrier) in 24, and that much higher in 11. Only 10 of the lower ones were converged saddles that lead to the products, and those were at most 0.5 eV lower.", "As a test of the program alone, VASP made r²SCAN+rVV10 single points on the same structures for 1099 steps of smaller fragments without spin. Its barriers differed from our DFT code's by a mean 0.004 eV (0.6% of their mean size), and by at most 0.03."], "outcome": "The top is a saddle that was converged on DFT's forces, with a negative curvature along its mode. DFT relaxations from its two sides gave the structures before and after it. Those could stop at 0.05 eV/Å, so either may be a shelf and no true minimum.", "top_above_the_reactants_eV": {"rev-vdW-DF2": 0.33, "r²SCAN+rVV10": 0.38, "optB88-vdW": 0.3, "RPBE": 0.43, "range": "0.13 eV, 36% of their mean size (0.08 eV without RPBE)"}, "reaction_energy_eV": {"rev-vdW-DF2": 0.01, "r²SCAN+rVV10": 0.18, "optB88-vdW": -0.05, "RPBE": 0.04, "range": "0.23 eV, of values near zero (0.23 eV without RPBE)", "signs": "differ"}, "rates": {"about": "By transition-state theory, at kT/h over the highest in free energy of the top and the two sides, with no tunnelling, diffusion or count of equivalent paths. Where two fragments meet, a constant is per site, and is to be multiplied by both coverages. The adsorbate's atoms vibrate harmonically on a rigid slab, with imaginary modes and those under 50 cm⁻¹ raised to that, which understates the entropy of what is loosely bound.", "°C": [200, 300, 400], "forward": {"rev-vdW-DF2_zero_point_change_to_the_top_eV": 0.0, "rev-vdW-DF2_prefactor_over_the_top_at_300_°C_per_s": "1.9e+12", "log10_rate_constant_per_s": {"rev-vdW-DF2": [8.8, 9.4, 9.8], "r²SCAN+rVV10": [8.2, 8.9, 9.4], "optB88-vdW": [9.1, 9.6, 10.0], "RPBE": [7.6, 8.5, 9.0], "range": [1.5, 1.1, 1.0], "range_without_RPBE": [0.9, 0.7, 0.6]}}, "backward": {"rev-vdW-DF2_zero_point_change_to_the_top_eV": -0.01, "rev-vdW-DF2_prefactor_over_the_top_at_300_°C_per_s": "3.9e+12", "log10_rate_constant_per_s": {"rev-vdW-DF2": [9.3, 9.9, 10.3], "r²SCAN+rVV10": [10.5, 10.9, 11.2], "optB88-vdW": [9.0, 9.6, 10.1], "RPBE": [8.5, 9.2, 9.7], "range": [2.0, 1.7, 1.5], "range_without_RPBE": [1.5, 1.3, 1.1]}}}, "in_rev-vdW-DF2": {"apart": {"AlH(CH3)2*": "Al to 4 Al; C to 1 Al; H to 1 Al", "NiCl2*": "Ni to 4 Al and 1 Ni; Cl to 1 Al (×2)", "AlH(CH3)2Cl*": "Al to 3 Al; C to 1 Al; Cl to 1 Al; H to 1 Al", "NiCl*": "Ni to 4 Al and 1 Ni; Cl to 1 Al"}, "along_the_path": {"before": {"eV_against_the_top_on_the_structures_mesh": -0.15, "parting_Ni11–Cl13_Å": 2.37, "forming_Al1–Cl13_Å": 4.11, "bonded": "Al to 4 Al; C to 1 Al; H to 1 Al; Ni to 4 Al and 1 Ni; Cl to 1 Al (×2)"}, "top": {"eV_against_the_top_on_the_structures_mesh": 0.0, "parting_Ni11–Cl13_Å": 3.06, "forming_Al1–Cl13_Å": 3.72, "bonded": "Al to 4 Al; C to 1 Al; H to 1 Al; Ni to 4 Al and 1 Ni; Cl to 1 Al; Cl to 2 Al"}, "after": {"eV_against_the_top_on_the_structures_mesh": -0.16, "parting_Ni11–Cl13_Å": 4.27, "forming_Al1–Cl13_Å": 2.65, "bonded": "Al to 4 Al; C to 1 Al; H to 1 Al; Ni to 4 Al; Cl to 1 Al (×2)"}}, "at_the_top": {"bonds_to_the_slab_Å": {"Al1–Al(s)": [2.66, 2.83, 3.02, 3.13], "C6–Al(s)": [2.18], "H10–Al(s)": [1.7], "Ni11–Al(s)": [2.35, 2.37, 2.43, 2.46], "Ni11–Ni(s)": [2.74], "Cl12–Al(s)": [2.34], "Cl13–Al(s)": [2.32, 2.79]}, "own_bonds_Å": {"Al1–C2": 1.96, "Al1–C6": 2.18, "Al1–H10": 1.77, "Ni11–Cl12": 2.25}, "bader_charge_e": -3.61, "bader_charges_e": {"Al1": 1.47, "C2": -0.7, "C6": -0.93, "Ni11": -1.18, "Cl12": -0.72, "Cl13": -0.82}, "work_function_eV": {"clean": 4.22, "with_it": 4.4}, "d_band_centre_of_the_bonded_atoms_when_clean_eV": -1.98, "largest_move_of_a_slab_atom_Å": 0.15, "wavenumbers_cm-1": "65i 65 72 75 86 107 123 129 144 149 158 179 182 196 224 230 281 294 376 485 584 615 641 644 664 1103 1171 1214 1357 1375 1394 1402 1497 2854 2929 2931 2999 3009 3012", "structure_Å": "Al1 0.00 0.00 2.06; C2 -0.56 -0.12 3.94; H3 -1.61 0.18 4.03; H4 0.04 0.51 4.61; H5 -0.48 -1.17 4.29; C6 2.17 -0.07 2.27; H7 2.05 -1.04 2.77; H8 3.25 -0.08 2.02; H9 2.10 0.75 3.00; H10 -0.01 1.72 1.65; Ni11 -2.86 -4.89 1.30; Cl12 -2.38 -6.77 2.43; Cl13 -0.14 -3.71 2.09; Al(s) -1.57 -0.63 0.01; Al(s) -0.04 1.89 -0.04; Al(s) 2.29 0.21 0.11; Al(s) 0.69 -2.17 -0.08; Ni(s) -2.77 -4.99 -1.44; Al(s) -3.23 -2.96 0.00; Al(s) -0.80 -4.50 0.00; Al(s) -4.79 -5.27 -0.01; Al(s) -2.40 -6.95 0.09"}}, "run_times": ["a search for a fragment's poses with the learned potential PET-MAD (94 atoms): 1,160 s on 16 vCPUs (Intel Xeon).", "a search for a step's saddles with the learned potential PET-MAD (97 atoms): 3,271 s on 16 vCPUs (AMD EPYC).", "rev-vdW-DF2 search for a saddle and its ends in our DFT code, with the learned potential PET-MAD choosing the steps (97 atoms): 569 s on 16 vCPUs (AMD EPYC).", "rev-vdW-DF2 relaxation of a slab in our DFT code (84 atoms): 53 s on 16 vCPUs (Intel Xeon).", "rev-vdW-DF2 single point on a slab in our DFT code, with a search for lower electronic states, 3 runs (84 to 97 atoms): 37 to 367 s each on 16 vCPUs (AMD EPYC, Intel Xeon).", "r²SCAN+rVV10 single point on a slab in our DFT code, with a search for lower electronic states, 2 runs (84 to 97 atoms): 128 to 130 s each on 16 vCPUs (AMD EPYC).", "optB88-vdW single point on a slab in our DFT code, with a search for lower electronic states, 2 runs (84 to 97 atoms): 66 to 73 s each on 16 vCPUs (AMD EPYC, Intel Xeon).", "RPBE single point on a slab in our DFT code, with a search for lower electronic states, 2 runs (84 to 97 atoms): 44 to 70 s each on 16 vCPUs (Intel Xeon).", "searches for saddles and their ends with a learned potential, and not DFT (97 atoms): 28 s on one shared H100.", "rev-vdW-DF2 force constants of an adsorbate by finite differences in our DFT code, 3 runs (97 atoms): 370 to 842 s each on 16 vCPUs (Intel Xeon)."]}